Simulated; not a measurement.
{"formula": "Sc5RuIn4", "space_group": "P4/mmm", "property": "Mössbauer parameters", "of": {"nucleus": "99Ru"}, "method": {"name": "r²SCAN", "program": "dft", "known_error": "In our tests its isomer shifts missed 11 measured ones by 0.06 mm/s on average, of a range of 1.9."}, "notes": ["The parameters are for atoms at rest. Velocities are for the γ ray of 89.4 keV. The coupling is eQVzz, for the excited level's tabulated quadrupole moment Q of +231 mb (Stone, IAEA, INDC(NDS)-0833, 2021).", "The hyperfine field rests on the calculated magnetic order, leaves out its orbital and dipolar parts, which can be as large, and isn't given as a value. In our tests on two oxides, with parallel spins, it was 0.9 and 2.9 times the measured one.", "The isomer shift is against Ru metal, from the density at the nucleus by a straight line that is fitted to the measured shifts of 11 sites. Four of those are complex ions, which we calculated in salts of our own choice. We haven't compared this nucleus's calculated couplings with measured ones.", "Spin–orbit coupling is left out, which can move the gradients at and beside In. In our tests it moved some heavy elements' by next to nothing, and Bi's in Bi₂Se₃ by over half.", "The gradients are those of the magnetic state, whose order, uneven filling of the orbitals or slight distortion can give a site a gradient or an asymmetry that the structure's symmetry forbids.", "The remaining notes are on the crystal's structure and ground state.", "r²SCAN can give a metal moments that are too large, or that the real one lacks, and can choose the wrong order."], "caution": "The crystal's structure or ground state is in some doubt; see the notes after the results.", "values": {"sites": {"Ru": {"isomer_shift_mm_per_s": -0.02, "quadrupole_coupling_mm_per_s": 0.7, "Vzz_1e21_V_per_m2": 8.98, "asymmetry": 0, "Vzz_axis": "along c", "contact_hyperfine_field_T": null}}}, "structure": {"cell": {"a": 3.25, "c": 20.067}, "sites": [["Sc", "1a", 0, 0, 0], ["Sc", "2g", 0, 0, 0.212], ["Sc", "2g", 0, 0, 0.4242], ["Ru", "1d", 0.5, 0.5, 0.5], ["In", "2h", 0.5, 0.5, 0.1059], ["In", "2h", 0.5, 0.5, 0.3159]], "relaxed_in": "r²SCAN", "starting_structure": "a calculated one from the Alexandria database"}, "ground_state": {"method": "r²SCAN", "program": "dft", "energy_above_hull_meV_per_atom": 8, "magnetic_order": "ferrimagnetic", "kind_of_order_is_decided_in_this_method": false}, "notes_on_the_results": {"notes": ["At Ru the calculation gives a contact hyperfine field of −0.7 T, counted as positive along the crystal's net spin moment.", "By Löwdin's projections, Ru's d orbitals hold 7.52 electrons, and dxy + dx²−y² − (dxz + dyz)/2 − dz² is −0.06, with z along the axis of Vzz. These counts move charge from anions to cations, so they compare only between sites with like neighbours, and to about 0.03 electron. A positive imbalance makes Vzz more positive, but uneven p orbitals, which aren't counted, often outweigh it.", "The remaining notes are on the crystal's structure and ground state.", "The magnetic order is undecided, since the lowest states are too close to rank with confidence."]}, "run_times": {"this_property": ["r²SCAN single point with electric field gradients, 2 runs (10 atoms, spin-polarised): 40 s (900 k-points) and 63 s (1,944 k-points) on 16 vCPUs (AMD EPYC).", "r²SCAN single point (10 atoms, 484 k-points, spin-polarised): 34 s on 16 vCPUs (AMD EPYC).", "Together these used 37 vCPU-minutes."]}}